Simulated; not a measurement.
{"formula": "Lu3Al5O12", "space_group": "Ia-3d", "property": "point defect", "of": {"defect": "Lu vacancy"}, "method": {"name": "r²SCAN supercell at one k-point, searched from several starting structures in PBEsol, corrected for its size, and set against HSE06's band edges", "program": "VASP 6.6.1, with our DFT code for the band edges and the permittivity, and pydefect 0.10.1 for the correction", "known_error": "This sort of defect wasn't checked systematically, but donors' levels deeper than 0.1 eV were 0.4 eV from measured ones on average, and anion vacancies' 0.6 eV; formation energies were 0.5 eV off for Schottky and Frenkel pairs, nearly all in halides, and a like calculation of neutral oxygen vacancies was 0.8 eV off."}, "notes": ["At a charge of −1 or above, the vacancy's holes can bond the anions around it in many ways. So further starting structures brought those anions together, or moved one towards the empty site. The most promising new structures, if any, were also relaxed in r²SCAN, and count where it finds them clearly lower. A still lower one isn't ruled out.", "Only the nearest neighbours are listed, so longer bonds may be left out.", "The remaining notes are on the crystal's structure and ground state.", "The gap in r²SCAN is typically 20 to 30% too narrow, by our tests."], "caution": "Some of these results are doubtful; see the notes after them.", "structure": {"cell": {"a": 11.898}, "sites": [["Lu", "24c", 0.125, 0, 0.25], ["Al", "16a", 0, 0, 0], ["Al", "24d", 0.375, 0, 0.25], ["O", "96h", 0.0298, 0.0522, 0.6495]], "relaxed_in": "r²SCAN", "starting_structure": "a calculated one from the Materials Project"}, "values": {"stable_charges": null, "transition_levels": null, "formation_energy_with_fermi_level_at_valence_band_top_eV": null, "formation_energy_with_fermi_level_in_mid_gap_eV": null}, "ground_state": {"method": "r²SCAN", "program": "our DFT code", "energy_above_hull_meV_per_atom": 0, "magnetic_order": "none"}, "notes_on_the_results": {"notes": ["Charges from +3 to −3 were calculated, in a supercell of 80 atoms whose images lie 10.3 Å apart. There, at one mean-value k-point, away from Γ, VASP relaxed 46 defect structures with PBEsol, and then, with r²SCAN, the best at each charge that the defect held. A relaxation stops, often at its first step in the second functional, once it is predicted to gain under 4 meV more in the first or 8 meV in the second, and that gain is counted. One that runs out of steps may have up to 50 meV left. The size correction (after Kumagai and Oba) uses a static permittivity of 11.7.", "The band edges are HSE06's, by our DFT code, 6.6 eV apart. Aligned by the mean electrostatic potential, HSE06's valence-band top lies 1.00 eV below r²SCAN's, and its conduction-band bottom 0.35 eV above r²SCAN's, whose gap is 5.29 eV with the supercell's settings. Unless it is said below, a deep level stays put while those edges move, so its depth changes by that edge's shift.", "The defect's levels aren't settled, since r²SCAN puts Lu's 4f levels so high that they make much of the valence-band top, and would take a hole that belongs elsewhere.", "What follows is what came out all the same, and none of it is settled. As the Fermi level rises through the gap, the defect's charge goes from +3 to −2, then −3. (+3/−2) isn't settled: at a charge of +2, its electron might trap itself in so polar a crystal, and no distortion that would trap it was calculated. The charge of +3 may not be stable at all, since the state at a charge of −1 may lie lower. (−2/−3) lies 2.64 eV above the valence-band top and 4.00 eV below the conduction-band bottom: its hole traps itself on a single O (one with 2 Al and 1 Lu neighbours). That comes from the closed shell's own orbital, counted from the band edge, which avoids the self-interaction that spreads such a carrier. This level moves with that edge, so HSE06's shift is no part of its depth.", "At a charge of −3, its 8 nearest O (at first 2.28 to 2.40 Å away) move about 0.2 Å outwards. At a charge of +3, one O atom nearby moves 2.4 Å, into the empty site, and then has 2 O at 1.33 to 1.49 Å, while one other O atom moves 1.4 Å, and 4 atoms have between them formed 3 O–O bonds of 1.33 to 1.56 Å. At a charge of −2 the defect has the trapped hole. 79% of its orbital is on one O. The O's 2 bonds to Al, of 1.73 to 1.85 Å, lengthen by between 0.07 and 0.13 Å, and its bond to Lu, of 2.25 Å, lengthens by 0.20 Å.", "Formation energy, not settled: 2.20 eV with the Fermi level in mid-gap (6.00 eV at the valence-band top and −7.75 eV at the conduction-band bottom), under the conditions of growth that favour the defect most, with a chemical potential, counted from the element at 0 K, of −8.27 eV for Lu, in equilibrium with O₂ gas at 1000 K and 1 bar and solid Al₂O₃ from the Materials Project. Under the conditions that favour it least, it costs 6.91 eV more. Where the energy is below zero, the defect would form until it had moved the Fermi level.", "At a charge of −2 the defect can capture an electron from the conduction-band bottom, which frees 4.00 eV. Its luminescence isn't settled, since its levels aren't, so these numbers are only for information. The atoms then move, by 2.6 amu^½ Å in mass-weighted distance, and give 1.25 eV to phonons, so the emission peaks at 2.75 eV. Of that relaxation, 0.38 eV is the correction for the cell's size, mostly for the ions' polarisation beyond it. The motion and its forces are only those within the cell. By the forces that set off that motion, the phonons' mean energy is 67 meV, and so the Huang–Rhys factor is 19. That makes the band 0.68 eV wide at half its height in the cold, and 0.73 eV at 300 K. The two states' parabolas cross 1.5 eV up, which is the classical barrier to capture without light. Any error in HSE06's gap passes into these energies.", "These further numbers aren't settled. States at a charge of +2, +1, 0 and −1 aren't counted, since this method can't put a further, loosely held hole on the same footing as the trapped first one. If they are counted, then by r²SCAN's own states, at +3, +2, +1, 0, −1, −2 and −3, without the trapped one, (+3/+2) lies 0.36 eV inside the valence band, (+2/0) lies 0.47 eV above the valence-band top, the metastable (+2/+1) lies 0.51 eV above the valence-band top, (0/−1) lies 1.39 eV above the valence-band top and (−1/−2) lies 1.87 eV above the valence-band top."]}, "run_times": {"this_property": ["Our DFT code, r²SCAN single point (80 atoms, 3×3×3 k-mesh): 28 s on 4 vCPUs (Intel Xeon 6975P-C).", "Our DFT code, HSE06 single point (80 atoms, 2×2×2 k-mesh): 4.0 min on 16 vCPUs (Intel Xeon).", "Our DFT code, r²SCAN single point with band energies (80 atoms, 3×3×3 k-mesh, bands at 4 k-points): 29 s on 4 vCPUs (AMD EPYC).", "Our DFT code, r²SCAN DFPT Γ-point phonons, permittivity and Born charges with their ground state (80 atoms, 3×3×3 k-mesh, further k-points of its own for the field's response): 3.8 min on 16 vCPUs (AMD EPYC).", "pydefect, finite-size charge corrections, 54 runs: 2 to 4 s each on 4 vCPUs, summing to 2.2 min.", "Its runs, timed or not, include those on the perfect crystal, and any on an element, but not those behind its hull of competing phases."]}}